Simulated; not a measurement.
{"formula": "LaMg2TaN4", "space_group": "Pmn2_1", "property": "quasiparticle band gap", "method": {"name": "G₀W₀ from r²SCAN with the DFT code's correction for the incomplete basis and the self-energy's off-diagonal terms, without phonons or spin–orbit coupling, but for the values that name the coupling", "program": "The DFT code, with the basis correction and the off-diagonal terms from", "known_error": "In our tests on 3 compounds of La or Th, G₀W₀ from r²SCAN with the basis correction and the off-diagonal terms missed 3 measured band gaps by 0.4 eV on average (by 7% in the median) and by 0.6 at worst, and was always too wide. Spin–orbit coupling was included in those tests."}, "notes": ["For the gap with spin–orbit coupling, each band edge is moved as the coupling moves it in r²SCAN.", "Coordinates of k are in the reciprocal axes of the conventional cell."], "structure": {"cell": {"a": 7.399, "b": 5.925, "c": 5.478}, "sites": [["La", "2a", 0, 0.1785, 0], ["Mg", "4b", 0.2493, 0.3316, 0.4849], ["Ta", "2a", 0, 0.8061, 0.4801], ["N", "2a", 0, 0.1348, 0.5342], ["N", "2a", 0, 0.7853, 0.1264], ["N", "4b", 0.2159, 0.6612, 0.6066]], "relaxed_in": "r²SCAN", "starting_structure": "a calculated one from the Alexandria database"}, "values": {"band_gap_eV": 3.65, "gap_type": "indirect", "valence_top_at": "zone-boundary point k = (0, 0.5, 0)", "conduction_bottom_at": "Γ", "least_direct_gap_eV": 3.9, "least_direct_gap_at": "Γ", "numerical_error_eV": 0.25, "quasiparticle_weight_at_valence_top": 0.76, "quasiparticle_weight_at_conduction_bottom": 0.81, "gap_between_the_same_states_in_r²SCAN_eV": 2.77, "gap_between_the_same_states_with_bare_exchange_eV": 10.5, "band_gap_with_spin_orbit_eV": 3.64, "least_direct_gap_with_spin_orbit_eV": 3.88}, "ground_state": {"method": "r²SCAN", "program": "dft", "energy_above_hull_meV_per_atom": 15, "band_gap_eV": 2.77, "band_gap_with_spin_orbit_eV": 2.76, "magnetic_order": "none"}, "notes_on_the_results": {"notes": ["On 32 k-points, with the screening and the empty bands cut off at 100 eV, G₀W₀'s gap is an unconverged 3.53 eV between the two states that form the edges with the basis correction, but before the bands mix. Extrapolating the mesh, from 16 and 32 points, changes that by −0.01 eV. The DFT code's own correction for the incomplete basis, taken from two further runs on that finer mesh, one without it and one with it and with the program's own choice of bands and screening cutoff, changes it by +0.26 eV. The self-energy's off-diagonal terms, which let the bands mix, are from one more run on that mesh, with more bands, and change the gap by −0.12 eV. The numerical error is about ±0.25 eV, mostly from the basis. The basis's share of that error isn't measured for this crystal, but is taken as 40% of the correction, and at least 0.25 eV. That of the mixing is taken as 1% of the gap.", "r²SCAN can mix the empty f levels of La with the d levels, which the off-diagonal terms can undo.", "The weights Z, the gaps between the same states and any remark on the bands' order are for the states before they mix.", "The compact f levels of La converge very slowly with the basis in GW, so where they form a band edge, the gap rests on the DFT code's correction for that basis, and may be off by a few tenths of an eV.", "Spin–orbit coupling changes r²SCAN's gap by under 0.02 eV.", "The quasiparticle equation is linearised, but for the off-diagonal terms' effect, which is the difference between its roots with and without them. The weights Z are from the runs without the basis correction.", "The DFT code gives the quasiparticle levels and their correction for the basis, and our own scripts extrapolate them in k-points and interpolate them onto a denser mesh of k-points."]}, "run_times": {"this_property": ["G₀W₀@r²SCAN quasiparticle energies with their ground state (16 atoms, 16 k-points, 609 bands, 100 eV screening cutoff): 1.7 min on 4 vCPUs (Intel Xeon).", "G₀W₀@r²SCAN quasiparticle energies with their ground state (16 atoms, 32 k-points, 609 bands, 100 eV screening cutoff): 2.6 min on 16 vCPUs (Intel Xeon).", "r²SCAN single point with band energies (16 atoms, 36 k-points, bands at 10 k-points): 13 s on 4 vCPUs (Intel Xeon).", "G₀W₀@r²SCAN quasiparticle energies without the basis correction, with their ground state (16 atoms, 32 k-points, 609 bands, 100 eV screening cutoff): 4.1 min on 4 vCPUs (Intel Xeon).", "G₀W₀@r²SCAN quasiparticle energies with the basis correction, with their ground state (16 atoms, 32 k-points, 419 bands, 100 eV screening cutoff): 4.3 min on 4 vCPUs (Intel Xeon).", "G₀W₀@r²SCAN quasiparticle energies with the basis correction and off-diagonal terms, with their ground state (16 atoms, 32 k-points, 516 bands, 100 eV screening cutoff): 18 min on 4 vCPUs (Intel Xeon).", "r²SCAN+SOC single point with band energies (16 atoms, 36 k-points, with a search for the band edges over many further k-points): 13 s on 16 vCPUs (AMD EPYC).", "Together these used 2.6 vCPU-hours."]}}